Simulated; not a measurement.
{"series": "Knocking H, kicked with any ligands of its own, off β-Si₃N₄, along the normal", "what_changes": "the face and its ending, and with them the slab", "about": "These values are gathered from the members' own records, and the series may have further members that aren't given here. A pair of members is compared in the methods that have both. The methods disagree on it if two put it in opposite orders, each by more than any stated margin, and it's otherwise too close to tell if one is within that margin. Signs are counted likewise. A percentage is null where the mean size is within the margin. Agreement between methods doesn't show that they're right.", "quantities": [{"quantity": "the least kick that takes it off, in eV", "methods_and_checks": ["Molecular dynamics in r²SCAN in VASP, on few k-points, with each threshold found to within 3%. Where surfaces are compared, each has one site, chosen for its few bonds to the host, and beside a foreign atom if any is. It needn't be the easiest site. A group's atoms all get the same velocity, and the threshold for a recoil of just one of them could be quite different. A sample was searched again in other functionals. Three thresholds in r²SCAN were checked against electron-beam damage. A threshold's largest part is the energy to free an atom, which was checked by 24 elements' cohesive energies, without zero-point or spin–orbit terms. In r²SCAN those are a mean of 0.36 eV (6%) off, and the differences between elements 0.51 eV (25%), of which 94% have the right sign. The three thresholds meet the marks that were set beforehand, and those differences miss theirs, of 20%. Neither check has a surface of this sort, so it's unchecked."], "members": [{"member": "β-Si₃N₄(0001) with 6.0 Cl and 6.0 NH per nm²: H from atom 126, with 1 bond to N", "r²SCAN": 5.26}, {"member": "β-Si₃N₄(0001) with 6.0 F and 6.0 NH per nm²: H from atom 123, with 1 bond to N", "r²SCAN": 5.31}, {"member": "β-Si₃N₄(0001) with 6.0 NH₂ and 6.0 NH per nm²: H from atom 135, with 1 bond to N", "r²SCAN": 5.12}, {"member": "β-Si₃N₄(0001) with 6.0 OH and 6.0 NH per nm²: H from atom 135, with 1 bond to O", "note": "After a weaker kick it comes back while moving fast sideways, and might then bounce off.", "r²SCAN": 7.31}, {"member": "β-Si₃N₄(0001) with 6.0 Si–H and 6.0 NH per nm²: H from atom 132, with 1 bond to Si", "r²SCAN": 4.22}, {"member": "β-Si₃N₄(10-10) with 4.5 NH₂ and 4.5 NH per nm²: H from atom 114, with 1 bond to N", "r²SCAN": 5.38}]}, {"quantity": "the frozen removal energy, in eV", "methods_and_checks": ["In VASP, on few k-points. The energy to take the kicked atoms far away with every atom frozen, theirs and the slab's, as single points on the r²SCAN structure. The slab and the free atoms are each neutral, and each the lowest that a few starting spins led to. The other methods start from r²SCAN's electronic states, and only rVV10 has long-range dispersion. Nothing relaxes, so it's more than a desorption energy. It can't be measured."], "members": [{"member": "β-Si₃N₄(0001) with 6.0 Cl and 6.0 NH per nm²: H from atom 126, with 1 bond to N", "r²SCAN": 4.99, "r²SCAN+rVV10": 5.03, "PBEsol": 5.11, "RPBE": 4.71, "HSE06": 5.11}, {"member": "β-Si₃N₄(0001) with 6.0 F and 6.0 NH per nm²: H from atom 123, with 1 bond to N", "r²SCAN": 5.02, "r²SCAN+rVV10": 5.05, "PBEsol": 5.14, "RPBE": 4.76, "HSE06": 5.13}, {"member": "β-Si₃N₄(0001) with 6.0 NH₂ and 6.0 NH per nm²: H from atom 135, with 1 bond to N", "r²SCAN": 4.9, "r²SCAN+rVV10": 4.92, "PBEsol": 5.15, "RPBE": 4.76, "HSE06": 4.97}, {"member": "β-Si₃N₄(0001) with 6.0 OH and 6.0 NH per nm²: H from atom 135, with 1 bond to O", "r²SCAN": 5.15, "r²SCAN+rVV10": 5.18, "PBEsol": 5.23, "RPBE": 4.78, "HSE06": 5.28}, {"member": "β-Si₃N₄(0001) with 6.0 Si–H and 6.0 NH per nm²: H from atom 132, with 1 bond to Si", "r²SCAN": 4.08, "r²SCAN+rVV10": 4.1, "PBEsol": 4.07, "RPBE": 3.89, "HSE06": 4.05}, {"member": "β-Si₃N₄(10-10) with 4.5 NH₂ and 4.5 NH per nm²: H from atom 114, with 1 bond to N", "r²SCAN": 4.8, "r²SCAN+rVV10": 4.82, "PBEsol": 5.04, "RPBE": 4.66, "HSE06": 4.88}], "agreement": {"margin": 0.1, "all methods": {"on_each_member's_sign": {"agree": 6, "disagree": 0}, "on_each_pair's_order": {"agree": 6, "disagree": 0, "too_close_to_tell": 9}}, "r²SCAN+rVV10 against r²SCAN": {"on_each_member's_sign": {"agree": 6, "disagree": 0}, "on_each_pair's_order": {"agree": 12, "disagree": 0, "too_close_to_tell": 3}, "mean_difference": 0.0267, "mean_absolute_difference_as_percent_of_the_mean_size": 0.6, "mean_absolute_difference_in_changes_between_members_as_percent_of_their_mean_size": 2.3}, "PBEsol against r²SCAN": {"on_each_member's_sign": {"agree": 6, "disagree": 0}, "on_each_pair's_order": {"agree": 7, "disagree": 0, "too_close_to_tell": 8}, "mean_difference": 0.133, "mean_absolute_difference_as_percent_of_the_mean_size": 2.8, "mean_absolute_difference_in_changes_between_members_as_percent_of_their_mean_size": 29.2}, "RPBE against r²SCAN": {"on_each_member's_sign": {"agree": 6, "disagree": 0}, "on_each_pair's_order": {"agree": 6, "disagree": 0, "too_close_to_tell": 9}, "mean_difference": -0.23, "mean_absolute_difference_as_percent_of_the_mean_size": 4.8, "mean_absolute_difference_in_changes_between_members_as_percent_of_their_mean_size": 26.9}, "HSE06 against r²SCAN": {"on_each_member's_sign": {"agree": 6, "disagree": 0}, "on_each_pair's_order": {"agree": 12, "disagree": 0, "too_close_to_tell": 3}, "mean_difference": 0.08, "mean_absolute_difference_as_percent_of_the_mean_size": 1.9, "mean_absolute_difference_in_changes_between_members_as_percent_of_their_mean_size": 16.1}}}]}